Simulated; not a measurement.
{"formula": "Sc5AsP4", "space_group": "I4/m", "property": "Bader charges", "method": {"name": "r²SCAN, with Bader's analysis of the density", "program": "our DFT code", "known_error": "In our tests on over 100 crystals, our DFT code's and VASP's mean charges of an element differed by 0.01 e in the median, and by about 0.3 e at most, in perchlorates, where our DFT code's match a calculation with all the electrons."}, "notes": ["A Bader charge is not an oxidation state: in a salt it's usually smaller, and in an alloy it also counts how the atoms share the space.", "Our own script averages the atoms' charges, and gives any maximum of the density on a bond between two like atoms of a non-metal or metalloid to those atoms.", "Electrons between the atoms, as in an electride, count as an atom's unless the density has a maximum there."], "structure": {"cell": {"a": 8.459, "c": 5.35}, "sites": [["Sc", "2a", 0, 0, 0], ["Sc", "8h", 0.1955, 0.3986, 0], ["As", "2b", 0, 0, 0.5], ["P", "8h", 0.1011, 0.7001, 0]], "relaxed_in": "r²SCAN", "starting_structure": "a calculated one from the Alexandria database"}, "values": {"mean_charges_e": {"Sc": 1.71, "As": -1.62, "P": -1.73}, "mean_basin_volumes_Å3": {"Sc": 10.6, "As": 28.6, "P": 27.4}}, "ground_state": {"method": "r²SCAN", "program": "our DFT code", "energy_above_hull_meV_per_atom": 4, "magnetic_order": "none"}, "run_times": {"this_property": ["Our DFT code, r²SCAN single point with Bader charges (10 atoms, 500 k-points): 25 s on 4 vCPUs (AMD EPYC)."]}}